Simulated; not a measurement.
{"material": "amorphous SiO₂/largely crystalline HfO₂ with an oxide layer of 75% La and 25% Dy", "family": "dipole layers between amorphous silica and largely crystalline hafnia", "design": {"dopant": "La", "codopant": "Dy", "share": 25}, "added_cations_1e14_per_cm2": {"Dy": 1.81, "La": 5.44}, "method": "Learned potentials made this structure. NEP89 quenched the two films, and PET-MAD relaxed them, and then, with every mass set to 25 u, melted the middle of the stack at 5000 K, held it at 3200 K for 4.5 ps, cooled it to 1400 K in 9 ps and then to 100 K, and relaxed it. r²SCAN in our DFT code at 500 eV (PAW, Γ point, dipole correction) then relaxed it for up to 12 steps, towards 0.12 eV/Å. Atoms tagged 0 stayed where the potentials put them, and those tagged 2 moved as one body. The undoped stacks' and crystalline oxides' values were calculated beforehand in our DFT code, with the same PAW files. A threshold shift is the vacuum step of a blank, which is the same stack with a layer of HfO₂, less this stack's. The learned potential is poor for open 4f shells, so it melted Y in place of Dy, and only the DFT relaxation tells the two apart. There Dy is trivalent, with its 4f electrons held in the core, so their levels are left out of the gap.", "check_against_measurements": "This method missed its check: for six elements, differences between mean shifts were 0.32 V off, where 0.25 was allowed and predicting no change gives 0.44. That supports a large change's direction, and not its size. The other quantities are unchecked. Measured with Dy alone, in other stacks: about −0.25 V from a 1 nm cap, of which an unknown share reached the interface (Van Elshocht et al., Journal of Vacuum Science and Technology B 27, 209, 2009).", "limits": "There is no silicon channel, gate metal or fixed charge, and the layer was put at the interface by hand. The potentials have no explicit long-range electrostatics. PET-MAD's energies favour large dipoles more than r²SCAN's do, so it probably exaggerates differences between layers. The slab's free faces can set its gap. The melt's height is fixed by an assumed volume for each oxide, which the added thickness mostly repeats.", "note": "This is one small glass. Its step scatters from glass to glass by 0.6 to 1.2 V, depending on the layer, so only the mean of many is a prediction. A state's shares are as our DFT code divides it among the atoms, and another division would give other shares.", "caution": "Some of these results are doubtful; see the notes after them.", "zero_of_the_shifts": "The blank only adds HfO₂ to HfO₂, which should shift nothing, yet its vacuum step lies 0.26 ± 0.05 V from that of the stack with no layer, for an unknown cause. So the zero of these shifts is unsure by about that much, and those from the blank were mostly more negative than the measured ones.", "threshold_shift_of_all_cells_V": {"mean": -0.62, "standard_error": 0.06, "cells": 127, "mean_from_the_stack_with_no_layer": -0.359}, "r2SCAN": {"vacuum_step_hafnia_less_silica_eV": 0.013, "slab_gap_eV": 3.553, "highest_filled_state_shares": {"Si": 0.0, "O": 0.96, "Hf": 0.04, "La": 0.0, "Dy": 0.0}, "lowest_empty_state_shares": {"Si": 0.03, "O": 0.33, "Hf": 0.08, "La": 0.48, "Dy": 0.08}, "threshold_shift_V": -1.613, "largest_force_left_eV_per_angstrom": 0.103, "dopants": {"Dy": {"effective_coordination_number": 4.57, "oxygen_bond_angstrom": 2.2, "share_of_its_oxygens_on_Si": 0.6, "share_of_its_oxygens_on_Hf": 0.6}, "La": {"effective_coordination_number": 5.72, "oxygen_bond_angstrom": 2.458, "share_of_its_oxygens_on_Si": 0.52, "share_of_its_oxygens_on_Hf": 0.65}}, "Si_O_Si_bridges": 39, "oxygens_on_one_Si": 18, "O_O_bonds": 0}, "structure_from_the_learned_potentials": {"cell_angstrom": [10.5, 10.5, 29.0], "elements": "Si Si Si Si O Si O O O O O O O O Si O Si O O O O Si Si O Si O Si Si O Si O Si O O Si O O Si Si O Si O O O Si O Si O O O O O O O O Si O O O Si O O O O O O Si O O O Si O O O O Hf Hf Hf O O Hf O Hf O Hf O O Hf O O Hf Hf O O Hf Hf O O Hf Hf O O O O Hf O O Hf O Hf O O Hf O O O O O O O Hf O O O O Hf Hf O O O O O Hf Hf O O O O O O O O Hf Hf La O O La O O La O O O O O O O La O Dy La La Dy", "tags": "10110101010010101001100110010000001010010001110011011111001011010101111012222222211112211112212111111122111221212121221211121121221112221212222211111111111111111111", "positions_angstrom": [[4.111, 5.922, 18.951], [0.029, 0.477, 6.034], [7.148, 9.898, 10.469], [1.938, 0.412, 9.625], [0.359, 4.674, 5.394], [9.356, 3.782, 10.931], [9.82, 3.483, 7.416], [8.569, 10.024, 9.651], [0.684, 6.24, 7.604], [9.955, 6.342, 16.849], [0.181, 1.954, 5.382], [3.672, 9.9, 7.686], [0.721, 9.899, 9.237], [10.15, 7.222, 5.405], [4.48, 3.865, 9.38], [7.643, 7.976, 5.483], [10.403, 5.934, 9.045], [6.54, 6.491, 7.281], [8.519, 3.264, 5.114], [2.817, 7.809, 11.457], [8.43, 2.632, 14.459], [5.299, 6.483, 8.293], [2.772, 0.63, 7.084], [5.656, 7.409, 13.637], [1.303, 7.141, 11.493], [7.267, 3.893, 7.336], [9.726, 9.904, 8.554], [2.742, 4.491, 11.712], [4.418, 3.445, 7.785], [9.18, 8.419, 5.91], [9.658, 9.838, 5.234], [4.358, 3.107, 6.214], [4.987, 6.878, 5.202], [2.139, 1.494, 8.312], [0.986, 2.0, 12.223], [1.559, 10.446, 6.242], [2.834, 4.838, 15.157], [0.732, 6.16, 5.974], [6.57, 6.749, 5.693], [5.911, 10.288, 9.375], [3.713, 6.039, 5.865], [9.44, 8.628, 7.529], [3.912, 6.239, 7.469], [5.114, 2.779, 10.332], [4.516, 9.571, 9.017], [2.724, 1.779, 15.692], [8.556, 4.02, 8.291], [9.779, 0.637, 7.478], [6.833, 8.413, 10.981], [10.123, 2.542, 11.58], [2.232, 6.563, 5.472], [3.063, 4.351, 10.092], [5.378, 5.354, 9.456], [0.504, 8.0, 12.582], [8.339, 3.3, 9.736], [8.595, 4.167, 13.878], [7.074, 5.351, 5.043], [8.817, 5.601, 8.614], [0.62, 1.075, 13.477], [9.993, 3.36, 5.805], [0.0, 4.628, 10.097], [3.348, 10.116, 10.045], [3.708, 4.437, 5.517], [1.612, 1.008, 11.075], [3.584, 1.677, 6.126], [2.159, 3.125, 12.386], [7.146, 3.866, 5.711], [4.163, 4.933, 12.424], [4.905, 7.94, 9.027], [0.473, 7.083, 10.046], [6.176, 8.301, 14.907], [5.812, 2.971, 5.481], [3.892, 5.281, 20.404], [0.752, 6.645, 23.904], [7.756, 6.644, 23.897], [4.255, 0.026, 22.427], [6.005, 2.69, 23.527], [7.755, 0.028, 22.428], [6.005, 4.161, 22.135], [9.507, 6.689, 21.942], [9.504, 2.69, 23.534], [3.133, 4.8, 18.225], [0.894, 5.363, 15.664], [7.858, 4.631, 20.294], [0.263, 8.229, 17.208], [6.006, 6.688, 21.942], [9.506, 4.161, 22.143], [3.364, 3.472, 16.614], [0.655, 7.662, 19.231], [3.862, 10.231, 20.081], [3.498, 8.474, 16.816], [7.756, 5.275, 22.424], [7.751, 3.838, 23.955], [0.711, 9.968, 20.373], [0.755, 5.277, 22.43], [6.799, 2.948, 15.903], [4.61, 2.886, 19.914], [2.707, 2.123, 18.464], [2.694, 3.581, 19.995], [4.428, 0.677, 15.206], [3.925, 0.563, 13.192], [10.489, 9.702, 15.767], [2.502, 1.441, 21.945], [2.504, 9.414, 22.143], [8.356, 0.836, 18.576], [0.986, 4.593, 20.252], [3.21, 9.447, 15.14], [0.753, 0.028, 22.43], [6.007, 1.438, 21.944], [6.404, 3.788, 19.392], [2.501, 6.692, 21.946], [7.538, 3.955, 17.637], [4.255, 5.276, 22.426], [8.436, 7.235, 18.996], [4.257, 6.642, 23.9], [8.041, 10.14, 20.219], [9.504, 9.412, 22.138], [4.256, 3.835, 23.953], [5.656, 5.62, 18.624], [6.006, 9.41, 22.138], [4.612, 1.085, 18.775], [9.546, 9.653, 18.193], [5.201, 4.371, 16.21], [0.754, 1.395, 23.905], [1.969, 9.446, 17.904], [9.406, 8.621, 20.039], [2.505, 2.69, 23.53], [5.674, 2.188, 14.356], [7.753, 9.086, 23.955], [0.752, 9.088, 23.956], [5.02, 2.076, 16.894], [9.803, 2.136, 18.61], [2.264, 8.866, 19.928], [2.504, 7.94, 23.531], [4.256, 9.085, 23.954], [0.755, 3.838, 23.957], [3.632, 7.448, 18.753], [7.755, 1.395, 23.904], [4.558, 10.138, 17.279], [4.254, 1.393, 23.899], [2.505, 4.162, 22.141], [9.504, 1.441, 21.948], [6.005, 7.938, 23.527], [9.504, 7.939, 23.528], [7.412, 6.472, 17.146], [1.025, 3.822, 16.859], [1.61, 5.604, 11.995], [0.925, 1.168, 17.102], [7.09, 0.451, 11.696], [5.236, 7.501, 16.08], [2.001, 9.652, 13.177], [1.838, 7.242, 16.262], [7.243, 4.786, 14.647], [6.048, 9.896, 14.742], [7.848, 1.115, 16.563], [7.708, 8.11, 15.388], [9.99, 4.826, 14.376], [8.502, 4.372, 12.217], [9.766, 4.631, 18.888], [6.592, 1.712, 19.042], [5.415, 1.7, 12.175], [8.613, 0.035, 14.649], [5.061, 7.124, 11.418], [4.871, 5.462, 14.461]]}, "structure_after_r2SCAN": {"cell_angstrom": [10.5, 10.5, 29.0], "elements": "Si Si Si Si O Si O O O O O O O O Si O Si O O O O Si Si O Si O Si Si O Si O Si O O Si O O Si Si O Si O O O Si O Si O O O O O O O O Si O O O Si O O O O O O Si O O O Si O O O O Hf Hf Hf O O Hf O Hf O Hf O O Hf O O Hf Hf O O Hf Hf O O Hf Hf O O O O Hf O O Hf O Hf O O Hf O O O O O O O Hf O O O O Hf Hf O O O O O Hf Hf O O O O O O O O Hf Hf La O O La O O La O O O O O O O La O Dy La La Dy", "tags": "10110101010010101001100110010000001010010001110011011111001011010101111012222222211112211112212111111122111221212121221211121121221112221212222211111111111111111111", "positions_angstrom": [[4.458, 5.521, 18.598], [0.029, 0.477, 6.034], [7.224, 9.713, 10.493], [1.935, 0.407, 9.622], [0.359, 4.674, 5.394], [9.433, 3.723, 10.838], [9.82, 3.483, 7.416], [8.547, 10.01, 9.598], [0.684, 6.24, 7.604], [10.32, 5.963, 16.526], [0.181, 1.954, 5.382], [3.672, 9.9, 7.686], [0.704, 9.909, 9.249], [10.15, 7.222, 5.405], [4.476, 3.869, 9.375], [7.643, 7.976, 5.483], [10.4, 5.92, 9.025], [6.54, 6.491, 7.281], [8.519, 3.264, 5.114], [2.718, 7.838, 11.423], [8.577, 2.364, 14.134], [5.299, 6.483, 8.293], [2.772, 0.63, 7.084], [6.061, 7.025, 13.402], [1.224, 7.155, 11.472], [7.267, 3.893, 7.336], [9.726, 9.904, 8.554], [2.723, 4.502, 11.646], [4.418, 3.445, 7.785], [9.18, 8.419, 5.91], [9.658, 9.838, 5.234], [4.358, 3.107, 6.214], [4.987, 6.878, 5.202], [2.139, 1.494, 8.312], [1.02, 1.985, 12.192], [1.559, 10.446, 6.242], [3.177, 4.463, 14.867], [0.732, 6.16, 5.974], [6.57, 6.749, 5.693], [5.855, 10.275, 9.6], [3.713, 6.039, 5.865], [9.44, 8.628, 7.529], [3.912, 6.239, 7.469], [5.156, 2.79, 10.294], [4.501, 9.564, 9.037], [3.021, 1.327, 15.367], [8.556, 4.02, 8.291], [9.779, 0.637, 7.478], [6.934, 8.191, 10.816], [10.172, 2.459, 11.463], [2.232, 6.563, 5.472], [3.022, 4.297, 10.029], [5.35, 5.362, 9.454], [0.406, 8.022, 12.535], [8.365, 3.245, 9.694], [8.819, 3.928, 13.703], [7.074, 5.351, 5.043], [8.817, 5.601, 8.614], [0.643, 1.053, 13.436], [9.993, 3.36, 5.805], [0.059, 4.571, 9.994], [3.313, 10.078, 10.022], [3.708, 4.437, 5.517], [1.684, 0.999, 11.076], [3.584, 1.677, 6.126], [2.149, 3.148, 12.357], [7.146, 3.866, 5.711], [4.155, 4.999, 12.265], [4.914, 7.959, 8.98], [0.402, 7.08, 10.031], [6.558, 7.949, 14.65], [5.812, 2.971, 5.481], [4.253, 4.888, 20.051], [1.139, 6.281, 23.53], [8.142, 6.28, 23.523], [4.642, -0.338, 22.052], [6.391, 2.326, 23.153], [8.141, -0.337, 22.054], [6.391, 3.797, 21.76], [9.894, 6.325, 21.567], [9.89, 2.326, 23.159], [3.48, 4.402, 17.884], [1.239, 4.988, 15.358], [8.229, 4.276, 19.942], [0.622, 7.87, 16.842], [6.392, 6.324, 21.567], [9.892, 3.797, 21.769], [3.652, 3.069, 16.284], [1.023, 7.301, 18.859], [4.249, 9.827, 19.723], [3.848, 8.089, 16.486], [8.142, 4.911, 22.05], [8.137, 3.474, 23.58], [1.102, 9.594, 20.004], [1.142, 4.913, 22.055], [7.072, 2.6, 15.663], [4.951, 2.493, 19.587], [3.055, 1.725, 18.131], [3.044, 3.182, 19.668], [4.76, 0.298, 14.91], [4.148, 0.224, 12.916], [10.929, 9.38, 15.363], [2.888, 1.077, 21.57], [2.89, 9.05, 21.769], [8.673, 0.453, 18.216], [1.366, 4.236, 19.894], [3.633, 8.997, 14.769], [1.139, -0.336, 22.056], [6.393, 1.074, 21.57], [6.739, 3.425, 19.109], [2.888, 6.328, 21.572], [7.857, 3.576, 17.339], [4.641, 4.912, 22.051], [8.829, 6.888, 18.664], [4.643, 6.278, 23.525], [8.404, 9.763, 19.852], [9.89, 9.048, 21.764], [4.642, 3.471, 23.578], [6.016, 5.251, 18.32], [6.392, 9.046, 21.763], [4.954, 0.71, 18.436], [9.93, 9.324, 17.809], [5.48, 3.99, 15.996], [1.141, 1.031, 23.53], [2.327, 9.062, 17.544], [9.804, 8.272, 19.684], [2.891, 2.325, 23.156], [5.838, 1.98, 14.045], [8.14, 8.722, 23.58], [1.138, 8.723, 23.581], [5.34, 1.659, 16.55], [10.094, 1.767, 18.271], [2.65, 8.467, 19.588], [2.89, 7.576, 23.157], [4.642, 8.72, 23.579], [1.141, 3.474, 23.583], [3.97, 7.045, 18.402], [8.141, 1.031, 23.529], [4.893, 9.75, 16.938], [4.64, 1.029, 23.524], [2.891, 3.798, 21.766], [9.891, 1.077, 21.573], [6.392, 7.574, 23.153], [9.89, 7.575, 23.153], [7.764, 6.112, 16.852], [1.375, 3.445, 16.546], [1.576, 5.611, 11.942], [1.216, 0.776, 16.813], [7.32, 0.168, 11.792], [5.621, 7.135, 15.812], [2.02, 9.578, 13.222], [2.182, 6.877, 15.895], [7.554, 4.558, 14.57], [6.382, 9.537, 14.419], [8.157, 0.757, 16.21], [8.089, 7.808, 15.134], [10.294, 4.421, 14.122], [8.606, 4.332, 12.105], [10.125, 4.253, 18.556], [6.926, 1.346, 18.683], [5.561, 1.435, 11.931], [8.876, -0.241, 14.234], [4.976, 7.182, 11.42], [5.239, 5.089, 14.221]]}, "notes_on_the_results": {"known_limit": "Where our DFT code holds a lanthanide's 4f shell in the core, it uses pslibrary's PAW files with an added f projector. That projector was set by agreement with VASP, so a repeat in VASP isn't wholly independent. "}, "run_times": ["melt and quench of 2 cells with the learned potential PET-MAD, 64 runs (164 atoms): 2,838 to 6,521 s each on 4 vCPUs (AMD EPYC, Intel Xeon).", "r²SCAN relaxation in our DFT code, 127 runs (164 atoms): 148 to 838 s each on 16 vCPUs (AMD EPYC, Intel Xeon).", "HSE06 single point in our DFT code, 4 runs (164 atoms): 502 to 893 s each on 16 vCPUs (AMD EPYC, Intel Xeon)."]}